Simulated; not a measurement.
{"formula": "Ag2Au9Ga4", "space_group": "P-3m1", "property": "Mössbauer parameters", "of": {"nucleus": "197Au"}, "method": {"name": "r²SCAN", "program": "dft", "known_error": "Those of linear gold(I) were 11 to 38% too small, and those of square-planar gold(III) up to 1.9 mm/s off, most of all where the measured one is near zero."}, "notes": ["Spin–orbit coupling is left out, which can move the gradients at and beside Au. In our tests it moved some heavy elements' by next to nothing, and Bi's in Bi₂Se₃ by over half."], "caution": "Some of these results are doubtful; see the notes after them.", "structure": {"cell": {"a": 4.355, "c": 16.473}, "sites": [["Ag", "2d", "1/3", "2/3", 0.2674], ["Au", "1a", 0, 0, 0], ["Au", "2c", 0, 0, 0.1809], ["Au", "2c", 0, 0, 0.3522], ["Au", "2d", "1/3", "2/3", 0.0792], ["Au", "2d", "1/3", "2/3", 0.452], ["Ga", "2d", "1/3", "2/3", 0.611], ["Ga", "2d", "1/3", "2/3", 0.8675]], "relaxed_in": "r²SCAN", "starting_structure": "a calculated one from the Alexandria database"}, "values": {"sites": {"Au1": {"isomer_shift_mm_per_s": null, "quadrupole_splitting_mm_per_s": -0.02}, "Au2": {"isomer_shift_mm_per_s": null, "quadrupole_splitting_mm_per_s": -0.83, "Vzz_1e21_V_per_m2": -7.81, "asymmetry": 0, "Vzz_axis": "along c (towards a neighbouring Au)"}, "Au3": {"isomer_shift_mm_per_s": null, "quadrupole_splitting_mm_per_s": -0.04}, "Au4": {"isomer_shift_mm_per_s": null, "quadrupole_splitting_mm_per_s": 0.34, "Vzz_1e21_V_per_m2": 3.23, "asymmetry": 0, "Vzz_axis": "along c"}, "Au5": {"isomer_shift_mm_per_s": null, "quadrupole_splitting_mm_per_s": null}}}, "ground_state": {"method": "r²SCAN", "program": "dft", "energy_above_hull_meV_per_atom": 81, "magnetic_order": "none"}, "notes_on_the_results": {"notes": ["The parameters are for atoms at rest. Velocities are for the γ ray of 77.3 keV. The splitting has the sign of eQVzz, for the ground level's tabulated quadrupole moment Q of +547 mb (Stone, IAEA, INDC(NDS)-0833, 2021). A site's number counts its element's sites in the structure's order.", "At Au1 the isomer shift comes out as −0.19 mm/s.", "At Au1, a coarser mesh of k-points changes the quadrupole splitting by 0.01 mm/s.", "So its gradient, in 10²¹ V/m², isn't given as a value: Vzz = −0.199 along c (towards a neighbouring Au) and η = 0.", "At Au2 the isomer shift comes out as +1.45 mm/s.", "At Au3 the isomer shift comes out as +2.32 mm/s.", "At Au3, a coarser mesh of k-points changes the quadrupole splitting by 0.03 mm/s.", "So its gradient, in 10²¹ V/m², isn't given as a value: Vzz = −0.41 along c (towards a neighbouring Au) and η = 0.", "At Au4 the isomer shift comes out as +1.43 mm/s.", "At Au5 the isomer shift comes out as +1.14 mm/s.", "At Au5 the calculation gives a quadrupole splitting of −0.04 mm/s, from Vzz = −0.41 along c (towards a neighbouring Ga) and η = 0 (a coarser mesh of k-points changes it by 0.05 mm/s), with Vzz in 10²¹ V/m². The mesh changes the quadrupole splitting by more than its size, so it isn't given as a value.", "By Löwdin's projections in the DFT code, Au2's d orbitals hold 9.69 electrons, and dxy + dx²−y² − (dxz + dyz)/2 − dz² is −0.06, with z along the axis of Vzz; Au4's d orbitals hold 9.67 electrons, and dxy + dx²−y² − (dxz + dyz)/2 − dz² is −0.07, with z along the axis of Vzz; Au5's d orbitals hold 9.66 electrons, and dxy + dx²−y² − (dxz + dyz)/2 − dz² is +0.03, with z along the axis of Vzz. These counts move charge from anions to cations, so they compare only between sites with like neighbours, and to about 0.03 electron. A positive imbalance makes Vzz more positive, but uneven p orbitals, which aren't counted, often outweigh it.", "The isomer shift is against a source in Pt, from the density at the nucleus by a straight line that is fitted to the measured shifts of 12 sites. It misses those by nearly a fifth of their range, so the shift isn't given as a value."]}, "run_times": {"this_property": ["r²SCAN single point with electric field gradients (15 atoms, 900 k-points): 3.6 min on 4 vCPUs (Intel Xeon).", "r²SCAN single point with electric field gradients on a coarser k-mesh as a check (15 atoms, 441 k-points): 67 s on 4 vCPUs (Intel Xeon).", "r²SCAN single point (15 atoms, 363 k-points): 15 s on 16 vCPUs (Intel Xeon).", "Together these used 23 vCPU-minutes."]}}